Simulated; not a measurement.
{"material": "amorphous C₉₅H₅ at 3.084 g/cm³", "nominal_atomic_percent": {"C": 95.0, "H": 5.0}, "how_its_cells_were_made": "Learned potentials (NEPs) cooled 6 melts of about 105 atoms (starting temperature 4000 K) at 35 to 560 K/ps, at the stated density. Of several coolings of each, the amorphous one of lowest energy was annealed by the learned potential PET-MAD. The amorphous ones were 5 from NEP89. VASP, in r²SCAN+rVV10 without spin, then relaxed each glass's atoms at 0 K. Springs hindered gas molecules from forming while it was hot. The density is an input. So fast a quench leaves far more dangling bonds than a real film has, and the composition may really crystallise or unmix.", "remarks": ["Some of these results are doubtful; see the notes after them."], "cell": "Number 3 of 5. One cell's values scatter about the glass's.", "atoms_in_the_cell": {"C": 99, "H": 6}, "structure": {"method": "A learned potential's quench, last relaxed in r²SCAN+rVV10 by our DFT code.", "cubic_cell_side_angstrom": 8.633, "positions_angstrom": {"C": [[4.64, 3.57, 1.19], [6.31, 0.15, 0.9], [4.19, 4.77, 6.89], [5.89, 7.41, 4.77], [7.83, 0.01, 3.17], [6.9, 6.3, 4.82], [1.9, 0.64, 3.81], [3.44, 0.54, 3.93], [0.58, 6.76, 7.04], [2.61, 5.15, 6.69], [2.61, 3.49, 2.76], [7.69, 8.53, 0.17], [2.08, 2.15, 6.34], [0.9, 6.75, 2.31], [8.4, 7.18, 3.06], [4.65, 0.27, 6.67], [3.83, 7.74, 3.46], [7.2, 8.13, 7.36], [6.54, 5.31, 5.72], [0.73, 2.75, 5.82], [2.01, 6.64, 6.62], [1.42, 8.28, 4.82], [5.28, 7.63, 0.62], [7.8, 6.09, 3.74], [5.11, 6.88, 7.94], [4.16, 0.98, 5.31], [3.88, 8.26, 1.01], [6.44, 0.25, 5.25], [3.54, 2.63, 8.11], [3.42, 6.83, 4.61], [0.54, 3.24, 1.37], [5.01, 5.33, 5.77], [1.36, 5.43, 2.42], [6.49, 6.9, 7.52], [3.52, 2.43, 5.72], [5.66, 1.31, 3.17], [8.44, 3.9, 0.31], [8.36, 1.93, 1.36], [0.48, 4.26, 2.63], [1.42, 3.75, 4.92], [8.54, 3.76, 6.59], [0.19, 8.47, 5.46], [6.83, 3.86, 3.51], [7.1, 3.15, 4.8], [1.33, 3.3, 3.54], [4.25, 7.5, 6.89], [3.9, 2.84, 3.23], [5.45, 4.71, 3.34], [6.9, 2.51, 1.26], [5.04, 3.53, 2.5], [6.21, 0.45, 6.72], [5.62, 2.77, 6.67], [5.25, 6.01, 2.55], [2.07, 3.0, 1.38], [4.15, 1.41, 2.9], [4.63, 6.8, 5.57], [2.29, 1.45, 1.35], [6.31, 0.06, 2.58], [2.24, 4.71, 5.31], [8.54, 5.81, 7.71], [2.36, 1.79, 7.63], [6.03, 6.28, 1.33], [3.93, 4.76, 0.71], [4.8, 5.32, 8.19], [8.33, 2.05, 4.78], [5.98, 1.63, 0.34], [7.39, 4.1, 5.92], [4.52, 2.19, 0.57], [1.74, 0.92, 0.04], [5.74, 2.61, 5.19], [6.36, 1.79, 7.44], [4.23, 3.16, 6.91], [2.23, 7.31, 5.3], [1.93, 4.65, 7.96], [0.46, 4.48, 7.79], [3.28, 7.35, 2.07], [8.47, 7.87, 6.61], [6.26, 2.66, 2.61], [6.27, 5.07, 0.16], [4.5, 4.66, 4.53], [7.17, 5.85, 7.94], [5.54, 1.25, 4.69], [4.3, 3.19, 4.65], [2.56, 8.16, 0.04], [5.37, 7.49, 3.31], [7.1, 3.86, 0.57], [2.85, 7.48, 7.44], [3.75, 5.79, 1.96], [2.77, 3.76, 0.2], [0.15, 1.07, 2.53], [0.12, 1.06, 0.13], [3.77, 1.14, 1.47], [7.8, 0.55, 4.72], [0.73, 1.91, 3.67], [1.55, 0.48, 2.31], [1.84, 7.71, 1.8], [7.9, 4.78, 3.19], [2.74, 5.05, 2.82], [3.14, 5.34, 4.28]], "H": [[7.38, 2.13, 7.38], [4.23, 0.83, 7.48], [7.03, 6.58, 1.58], [8.18, 7.65, 0.57], [8.61, 1.61, 7.85], [1.93, 5.55, 8.6]]}}, "density": {"method": "It's an input.", "g_per_cm3": 3.08}, "pressure": {"method": "The static pressure at that density, in r²SCAN+rVV10 by our DFT code.", "known_error": "It was within 1.5 GPa of VASP's in 19 films. It depends on the quench, and isn't a prediction of a deposited film's stress.", "gpa": 7.6}, "thermal_conductivity": {"method": "Calculated by the harmonic theory of Allen and Feldman, in r²SCAN+rVV10 without spin, by our plane-wave PAW DFT code. That relaxed the cell's atoms again at its volume, to 0.003 eV/Å, and found its force constants by perturbation theory, at 500 eV and the k-point (¼, ¼, ¼). They were interpolated to 4×4×4 wavevectors. The long-ranged forces of the Born charges are left out in this cell, where the filled and empty levels at that k-point, which may be a defect's, lie within 0.5 eV, and the levels there are smeared by 0.05 eV. A mode's diffusivity sums its couplings to the others by the heat flux, and we gave that sum's delta function a Gaussian's standard deviation of 3 meV, which is four spacings of the lower half of the modes. The modes have Bose–Einstein statistics, and the structure is frozen at every temperature. Anharmonicity, the long free paths of sound waves, any electrons' heat and a film's interfaces are left out.", "known_error": "It failed its check, and can read far too low. For 17 films of silicon nitride, silicon and carbon at room temperature, it gave a median 0.7 of the measured value, and 0.4 to 1.0 for eight in ten. It told them apart no better than one constant does. Hydrogenated silicon came out at a third of the measured value, and a bulk diamond-like carbon at under a tenth. Three carbon films read 0.8 to 1.5 at room temperature, and 0.4 to 0.9 at 100 K.", "cautions": ["Some of these results are doubtful; see the notes after them."], "at_300_k_w_per_m_k": 2.33, "along_x_y_and_z_at_300_k_w_per_m_k": [2.48, 2.3, 2.21], "by_temperature_w_per_m_k": {"100 K": 0.447, "150 K": 0.917, "200 K": 1.42, "250 K": 1.91, "300 K": 2.33, "400 K": 2.98, "500 K": 3.42, "600 K": 3.72}, "notes_on_the_results": {"cautions": ["In this cell, halving or doubling the Gaussian changes the value at 300 K by 16%.", "In this cell, halving or doubling the Gaussian changes the value at 100 K by 47%."]}}, "notes_on_the_results": {"remarks": ["1 of the 6 melts ended with crystallites or stacked layers, and is left out."]}, "run_times": ["r²SCAN+rVV10 relaxation, perturbation theory and Allen–Feldman sums in our DFT code (105 atoms): 268 s on 16 vCPUs (AMD EPYC)."]}